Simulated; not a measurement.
{"formula": "Ni7Zn3", "space_group": "C2/m", "property": "magnetic ground state among collinear orders", "method": {"name": "r²SCAN", "program": "dft", "known_error": "On metals of V to Ni other than oxides and halides in our tests, it told rightly whether a magnet has a net moment or is an antiferromagnet in 82 of 96, made strong magnets' net moments 14% too large on average, and gave moments to 13 of 22 that have no magnetic order. Its competing phases and elements may have used any of our builds. Put on one zero, their energies agreed within 0.13 meV per atom in nine of ten, but about one magnetic run in fifty ended in another state."}, "notes": ["The moments are spins alone, and a site's is that within a sphere whose radius is about 0.4 of its atom's shortest bond.", "A label such as Ni1 counts that element's sites, in the structure's order.", "Moments that are too large can reverse the polarisation's sign, as they do in iron.", "In our tests r²SCAN made most magnetic metals' net moments too large, a few by over half. A weak moment can be several times too large, and even a large one may not be real."], "caution": "Some of these results are doubtful; see the notes after them.", "values": {"magnetic_order": "ferromagnetic", "kind_of_order_is_decided_in_this_method": true, "net_moment_μB_per_formula_unit": 2.45, "magnetisation_T": 0.26, "site_moments_μB": {"Ni1": 0.43, "Ni2": 0.31, "Ni3": 0.36, "Ni4": 0.53}, "spin_polarisation_at_fermi_level_percent": -41, "list_of_orders": [{"order": "parallel spins", "energy_meV_per_magnetic_atom": 0}, {"order": "spins opposed in none of the Ni3–Ni4 pairs at 2.47 Å, 1/3 of the Ni2–Ni4 pairs at 2.48 Å, none of the Ni3–Ni4 pairs at 2.51 Å, all of the Ni2–Ni2 pairs at 2.53 Å and none of the Ni4–Ni4 pairs at 3.56 Å", "energy_meV_per_magnetic_atom": 10.4}, {"order": "spins opposed in none of the Ni3–Ni4 pairs at 2.47 Å, 1/3 of the Ni2–Ni4 pairs at 2.48 Å, all of the Ni3–Ni4 pairs at 2.51 Å, all of the Ni2–Ni2 pairs at 2.53 Å and none of the Ni4–Ni4 pairs at 3.56 Å (0.2 to 0.5 μB on only 6/7 of the Ni)", "energy_meV_per_magnetic_atom": 18.6}]}, "structure": {"cell": {"a": 12.762, "b": 3.598, "c": 4.989, "beta": 104.01}, "sites": [["Ni", "2a", 0, 0, 0], ["Ni", "4i", 0.201, 0, 0.6002], ["Ni", "4i", 0.4007, 0, 0.2002], ["Ni", "4i", 0.4006, 0, 0.6964], ["Zn", "2c", 0, 0, 0.5], ["Zn", "4i", 0.197, 0, 0.1048]], "relaxed_in": "r²SCAN", "starting_structure": "a calculated one from the Alexandria database"}, "ground_state": {"method": "r²SCAN", "program": "dft", "energy_above_hull_meV_per_atom": 24}, "notes_on_the_results": {"notes": ["By their coarse meshes of k-points, the list's energies can be several meV off.", "The polarisation is averaged over about 0.1 eV, and is negative since it favours the minority spin.", "This is the lowest state found from 36 collinear starts. The list's distances and energies, per Ni, are from rougher runs with fewer k-points, on the structure relaxed from parallel spins. With the two compared states relaxed and with the full k-points, the best other state lies 9.8 meV per Ni higher. The list leaves out further states, from +23 up."]}}